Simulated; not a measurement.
{"material": "amorphous Ta₀.₉Ge₀.₁O₂.₄₅ on GaN", "family": "amorphous insulators on GaN and silicon carbide", "design": {"channel": "GaN", "host": "Ta", "guest": "Ge", "share": 0.1, "nitrogen": 0}, "what": "one periodic stack of amorphous Ta₀.₉Ge₀.₁O₂.₄₅ and GaN(0001), with two interfaces", "formula": "Ga120Ta28Ge3H18N120O85", "method": "Quenched from the melt with the learned potential PET-MAD, and partly relaxed in r²SCAN with the channel's inner planes held. The barriers use this stack's line-up, HSE06 edges for the channel, and dielectric-dependent PBE0 edges for the vibrating glass. The channel is two mirrored halves, whose backs are capped with hydrogen and face each other across a gap.", "check_against_measurements": {"summary": "Barriers for holes were compared with 18 photoemission values from three groups, mostly of simple oxides on GaN. A change of insulator within one group's values was 0.63 eV off, against 1.03 eV for predicting no change, but among the metal oxides alone it was hardly better than predicting no change. Barriers for electrons failed the same check (1.6 eV off, no better than no change), and oxynitrides, the interface's own dipole and the other properties are unchecked.", "properties": {"barrier for holes": {"bar": "missed, with an error in a change of 0.63 eV, where 0.5 was allowed and predicting no change gives 1.03", "least_change_taken_as_resolved": "0.65 eV"}}, "failed": {"barrier for electrons": "an error in a change of 1.63 eV, against a bar of 0.50 and 1.60 for predicting no change"}}, "known_limit": "Against 12 measured cases on GaN and SiC, ten of this method's conduction edges were within about 0.8 eV, as often high as low. MgO's was about 3 eV too low, and that of an oxide of Al and Ti 1.5 eV too high. So a change in the barrier for electrons between insulators was no better than predicting none.", "caveats": ["By our own rule, a cell is partly crystallised if its cations' strongest Bragg peak is over half a perfect crystal's. Glassy ones have 0.15 to 0.4 of it, and some lie between.", "The hybrid's gaps of these glasses can miss those of real films by about 2 eV either way. Silica's is 9.9 eV against a measured 8.9 (Afanas'ev and Stesmans, 2000), and MgO's barriers on GaN are 2.3 eV for holes and 0.1 for electrons, against a measured 1.2 and 2.8 (Supardan and colleagues, 2019)."], "against_photoemission": "This very pair wasn't compared. In the check's Ta₂O₅ on GaN, the insulator's conduction edge over the channel's valence edge is 0.78 eV above one group's measured value, and the barrier for holes is 0.44 eV above one group's measured value. This design may miss by another amount.", "quench_ps": 13.8, "partly_crystallised": false, "strongest_bragg_peak_of_the_cations": 0.216, "barriers_ev": {"electrons": 1.269, "holes": 1.347}, "r2scan_gap_at_one_k_point_ev": 2.102, "largest_force_left_ev_angstrom": 0.269, "structure_from_learned_potential": {"lattice_angstrom": [[9.567, 5.524, 0.0], [-9.567, 5.524, 0.0], [0.0, 0.0, 46.829]], "sites_fractional": [["Ga", 0.9982, 0.4968, 0.5982], ["Ga", 0.1692, 0.8348, 0.5984], ["Ga", 0.9994, 0.9984, 0.5985], ["Ga", 0.1694, 0.3361, 0.5985], ["Ga", 0.3389, 0.6694, 0.5995], ["Ga", 0.3346, 0.1656, 0.5988], ["Ga", 0.4979, 0.4949, 0.6002], ["Ga", 0.6694, 0.8344, 0.5999], ["Ga", 0.5, 0.0008, 0.5975], ["Ga", 0.6652, 0.3327, 0.5992], ["Ga", 0.8367, 0.6639, 0.6005], ["Ga", 0.8331, 0.163, 0.594], ["N", 0.1677, 0.6644, 0.5866], ["N", 0.3346, 0.0008, 0.584], ["N", 0.1672, 0.1669, 0.5862], ["N", 0.3358, 0.502, 0.5857], ["N", 0.5044, 0.8352, 0.5848], ["N", 0.4998, 0.3315, 0.5846], ["N", 0.6677, 0.665, 0.5878], ["N", 0.833, 0.9953, 0.5838], ["N", 0.667, 0.1678, 0.5849], ["N", 0.833, 0.4979, 0.585], ["N", 0.9997, 0.8313, 0.5857], ["N", 0.0015, 0.3332, 0.584], ["Ga", 0.1672, 0.6664, 0.5442], ["Ga", 0.3336, 0.0005, 0.5432], ["Ga", 0.167, 0.1667, 0.544], ["Ga", 0.3342, 0.5006, 0.544], ["Ga", 0.501, 0.8336, 0.5437], ["Ga", 0.5, 0.3331, 0.5437], ["Ga", 0.6669, 0.6663, 0.5449], ["Ga", 0.8329, 0.9981, 0.5428], ["Ga", 0.6658, 0.1673, 0.5432], ["Ga", 0.833, 0.4997, 0.5437], ["Ga", 0.9996, 0.8325, 0.544], ["Ga", 0.001, 0.3342, 0.5429], ["N", 0.0, 0.5, 0.53], ["N", 0.1667, 0.8333, 0.53], ["N", 0.0, 0.0, 0.53], ["N", 0.1667, 0.3333, 0.53], ["N", 0.3333, 0.6667, 0.53], ["N", 0.3333, 0.1667, 0.53], ["N", 0.5, 0.5, 0.53], ["N", 0.6667, 0.8333, 0.53], ["N", 0.5, 0.0, 0.53], ["N", 0.6667, 0.3333, 0.53], ["N", 0.8333, 0.6667, 0.53], ["N", 0.8333, 0.1667, 0.53], ["Ga", 0.0, 0.5, 0.4882], ["Ga", 0.1667, 0.8333, 0.4882], ["Ga", 0.0, 0.0, 0.4882], ["Ga", 0.1667, 0.3333, 0.4882], ["Ga", 0.3333, 0.6667, 0.4882], ["Ga", 0.3333, 0.1667, 0.4882], ["Ga", 0.5, 0.5, 0.4882], ["Ga", 0.6667, 0.8333, 0.4882], ["Ga", 0.5, 0.0, 0.4882], ["Ga", 0.6667, 0.3333, 0.4882], ["Ga", 0.8333, 0.6667, 0.4882], ["Ga", 0.8333, 0.1667, 0.4882], ["N", 0.1667, 0.6667, 0.4746], ["N", 0.3333, 1.0, 0.4746], ["N", 0.1667, 0.1667, 0.4746], ["N", 0.3333, 0.5, 0.4746], ["N", 0.5, 0.8333, 0.4746], ["N", 0.5, 0.3333, 0.4746], ["N", 0.6667, 0.6667, 0.4746], ["N", 0.8333, 1.0, 0.4746], ["N", 0.6667, 0.1667, 0.4746], ["N", 0.8333, 0.5, 0.4746], ["N", 0.0, 0.8333, 0.4746], ["N", 1.0, 0.3333, 0.4746], ["Ga", 0.1667, 0.6667, 0.4328], ["Ga", 0.3333, 1.0, 0.4328], ["Ga", 0.1667, 0.1667, 0.4328], ["Ga", 0.3333, 0.5, 0.4328], ["Ga", 0.5, 0.8333, 0.4328], ["Ga", 0.5, 0.3333, 0.4328], ["Ga", 0.6667, 0.6667, 0.4328], ["Ga", 0.8333, 1.0, 0.4328], ["Ga", 0.6667, 0.1667, 0.4328], ["Ga", 0.8333, 0.5, 0.4328], ["Ga", 0.0, 0.8333, 0.4328], ["Ga", 1.0, 0.3333, 0.4328], ["N", 0.0, 0.5, 0.4191], ["N", 0.1667, 0.8333, 0.4191], ["N", 0.0, 0.0, 0.4191], ["N", 0.1667, 0.3333, 0.4191], ["N", 0.3333, 0.6667, 0.4191], ["N", 0.3333, 0.1667, 0.4191], ["N", 0.5, 0.5, 0.4191], ["N", 0.6667, 0.8333, 0.4191], ["N", 0.5, 0.0, 0.4191], ["N", 0.6667, 0.3333, 0.4191], ["N", 0.8333, 0.6667, 0.4191], ["N", 0.8333, 0.1667, 0.4191], ["Ga", 0.0, 0.5, 0.3773], ["Ga", 0.1667, 0.8333, 0.3773], ["Ga", 0.0, 0.0, 0.3773], ["Ga", 0.1667, 0.3333, 0.3773], ["Ga", 0.3333, 0.6667, 0.3773], ["Ga", 0.3333, 0.1667, 0.3773], ["Ga", 0.5, 0.5, 0.3773], ["Ga", 0.6667, 0.8333, 0.3773], ["Ga", 0.5, 0.0, 0.3773], ["Ga", 0.6667, 0.3333, 0.3773], ["Ga", 0.8333, 0.6667, 0.3773], ["Ga", 0.8333, 0.1667, 0.3773], ["N", 0.1667, 0.6667, 0.3636], ["N", 0.3333, 1.0, 0.3636], ["N", 0.1667, 0.1667, 0.3636], ["N", 0.3333, 0.5, 0.3636], ["N", 0.5, 0.8333, 0.3636], ["N", 0.5, 0.3333, 0.3636], ["N", 0.6667, 0.6667, 0.3636], ["N", 0.8333, 1.0, 0.3636], ["N", 0.6667, 0.1667, 0.3636], ["N", 0.8333, 0.5, 0.3636], ["N", 0.0, 0.8333, 0.3636], ["N", 1.0, 0.3333, 0.3636], ["H", 0.3333, 1.0, 0.3419], ["H", 0.1667, 0.1667, 0.3419], ["H", 0.3333, 0.5, 0.3419], ["H", 0.5, 0.8333, 0.3419], ["H", 0.6667, 0.6667, 0.3419], ["H", 0.6667, 0.1667, 0.3419], ["H", 0.8333, 0.5, 0.3419], ["H", 0.0, 0.8333, 0.3419], ["H", 1.0, 0.3333, 0.3419], ["Ga", 0.9991, 0.4979, 0.0023], ["Ga", 0.164, 0.8289, 0.9966], ["Ga", 0.9968, 0.9983, 0.9982], ["Ga", 0.1777, 0.3431, 0.9985], ["Ga", 0.3315, 0.6702, 0.002], ["Ga", 0.3313, 0.1677, 0.9992], ["Ga", 0.5032, 0.5115, 0.0026], ["Ga", 0.6691, 0.8424, 0.9974], ["Ga", 0.4983, 0.0023, 0.9994], ["Ga", 0.6621, 0.3395, 0.9991], ["Ga", 0.8358, 0.6684, 0.0012], ["Ga", 0.8343, 0.1729, 0.002], ["N", 0.1642, 0.6684, 0.0145], ["N", 0.329, 0.9984, 0.0119], ["N", 0.1635, 0.168, 0.0119], ["N", 0.3351, 0.5063, 0.0154], ["N", 0.5016, 0.8373, 0.013], ["N", 0.4943, 0.3366, 0.0139], ["N", 0.6734, 0.6785, 0.0144], ["N", 0.8347, 0.0049, 0.0135], ["N", 0.6632, 0.1722, 0.0136], ["N", 0.8323, 0.4987, 0.0142], ["N", 0.0041, 0.8359, 0.0128], ["N", 0.0069, 0.3344, 0.0138], ["Ga", 0.1665, 0.6678, 0.0556], ["Ga", 0.3322, 0.9991, 0.0544], ["Ga", 0.1658, 0.1668, 0.0544], ["Ga", 0.333, 0.5003, 0.0562], ["Ga", 0.5014, 0.8342, 0.055], ["Ga", 0.4991, 0.3332, 0.0554], ["Ga", 0.6681, 0.6692, 0.0556], ["Ga", 0.8335, 0.9998, 0.055], ["Ga", 0.6658, 0.1676, 0.0552], ["Ga", 0.8327, 0.4994, 0.0556], ["Ga", 0.0015, 0.8341, 0.0547], ["Ga", 0.0018, 0.3333, 0.0555], ["N", 0.0, 0.5, 0.0691], ["N", 0.1667, 0.8333, 0.0691], ["N", 0.0, 0.0, 0.0691], ["N", 0.1667, 0.3333, 0.0691], ["N", 0.3333, 0.6667, 0.0691], ["N", 0.3333, 0.1667, 0.0691], ["N", 0.5, 0.5, 0.0691], ["N", 0.6667, 0.8333, 0.0691], ["N", 0.5, 0.0, 0.0691], ["N", 0.6667, 0.3333, 0.0691], ["N", 0.8333, 0.6667, 0.0691], ["N", 0.8333, 0.1667, 0.0691], ["Ga", 0.0, 0.5, 0.1109], ["Ga", 0.1667, 0.8333, 0.1109], ["Ga", 0.0, 0.0, 0.1109], ["Ga", 0.1667, 0.3333, 0.1109], ["Ga", 0.3333, 0.6667, 0.1109], ["Ga", 0.3333, 0.1667, 0.1109], ["Ga", 0.5, 0.5, 0.1109], ["Ga", 0.6667, 0.8333, 0.1109], ["Ga", 0.5, 0.0, 0.1109], ["Ga", 0.6667, 0.3333, 0.1109], ["Ga", 0.8333, 0.6667, 0.1109], ["Ga", 0.8333, 0.1667, 0.1109], ["N", 0.1667, 0.6667, 0.1246], ["N", 0.3333, 1.0, 0.1246], ["N", 0.1667, 0.1667, 0.1246], ["N", 0.3333, 0.5, 0.1246], ["N", 0.5, 0.8333, 0.1246], ["N", 0.5, 0.3333, 0.1246], ["N", 0.6667, 0.6667, 0.1246], ["N", 0.8333, 1.0, 0.1246], ["N", 0.6667, 0.1667, 0.1246], ["N", 0.8333, 0.5, 0.1246], ["N", 0.0, 0.8333, 0.1246], ["N", 1.0, 0.3333, 0.1246], ["Ga", 0.1667, 0.6667, 0.1664], ["Ga", 0.3333, 1.0, 0.1664], ["Ga", 0.1667, 0.1667, 0.1664], ["Ga", 0.3333, 0.5, 0.1664], ["Ga", 0.5, 0.8333, 0.1664], ["Ga", 0.5, 0.3333, 0.1664], ["Ga", 0.6667, 0.6667, 0.1664], ["Ga", 0.8333, 1.0, 0.1664], ["Ga", 0.6667, 0.1667, 0.1664], ["Ga", 0.8333, 0.5, 0.1664], ["Ga", 0.0, 0.8333, 0.1664], ["Ga", 1.0, 0.3333, 0.1664], ["N", 0.0, 0.5, 0.1801], ["N", 0.1667, 0.8333, 0.1801], ["N", 0.0, 0.0, 0.1801], ["N", 0.1667, 0.3333, 0.1801], ["N", 0.3333, 0.6667, 0.1801], ["N", 0.3333, 0.1667, 0.1801], ["N", 0.5, 0.5, 0.1801], ["N", 0.6667, 0.8333, 0.1801], ["N", 0.5, 0.0, 0.1801], ["N", 0.6667, 0.3333, 0.1801], ["N", 0.8333, 0.6667, 0.1801], ["N", 0.8333, 0.1667, 0.1801], ["Ga", 0.0, 0.5, 0.2218], ["Ga", 0.1667, 0.8333, 0.2218], ["Ga", 0.0, 0.0, 0.2218], ["Ga", 0.1667, 0.3333, 0.2218], ["Ga", 0.3333, 0.6667, 0.2218], ["Ga", 0.3333, 0.1667, 0.2218], ["Ga", 0.5, 0.5, 0.2218], ["Ga", 0.6667, 0.8333, 0.2218], ["Ga", 0.5, 0.0, 0.2218], ["Ga", 0.6667, 0.3333, 0.2218], ["Ga", 0.8333, 0.6667, 0.2218], ["Ga", 0.8333, 0.1667, 0.2218], ["N", 0.1667, 0.6667, 0.2355], ["N", 0.3333, 1.0, 0.2355], ["N", 0.1667, 0.1667, 0.2355], ["N", 0.3333, 0.5, 0.2355], ["N", 0.5, 0.8333, 0.2355], ["N", 0.5, 0.3333, 0.2355], ["N", 0.6667, 0.6667, 0.2355], ["N", 0.8333, 1.0, 0.2355], ["N", 0.6667, 0.1667, 0.2355], ["N", 0.8333, 0.5, 0.2355], ["N", 0.0, 0.8333, 0.2355], ["N", 1.0, 0.3333, 0.2355], ["H", 0.3333, 1.0, 0.2573], ["H", 0.1667, 0.1667, 0.2573], ["H", 0.3333, 0.5, 0.2573], ["H", 0.5, 0.8333, 0.2573], ["H", 0.6667, 0.6667, 0.2573], ["H", 0.6667, 0.1667, 0.2573], ["H", 0.8333, 0.5, 0.2573], ["H", 0.0, 0.8333, 0.2573], ["H", 1.0, 0.3333, 0.2573], ["O", 0.1014, 0.2997, 0.8676], ["O", 0.1025, 0.223, 0.9231], ["Ta", 0.9779, 0.2945, 0.6554], ["Ta", 0.3987, 0.674, 0.8829], ["Ta", 0.5204, 0.7587, 0.7316], ["O", 0.6609, 0.2111, 0.9138], ["O", 0.3107, 0.1593, 0.9598], ["O", 0.6648, 0.4556, 0.6839], ["O", 0.4125, 0.3676, 0.6984], ["O", 0.8537, 0.1293, 0.7414], ["O", 0.1506, 0.7775, 0.9575], ["O", 0.4772, 0.5782, 0.7373], ["O", 0.7357, 0.5556, 0.8163], ["O", 0.2846, 0.1612, 0.8959], ["O", 0.4487, 0.0473, 0.7833], ["Ta", 0.9685, 0.1693, 0.8939], ["O", 0.9641, 0.4564, 0.6379], ["O", 0.7033, 0.9669, 0.7998], ["Ta", 0.1206, 0.6156, 0.9383], ["O", 0.255, 0.7074, 0.8629], ["O", 0.8898, 0.8787, 0.6936], ["O", 0.0846, 0.591, 0.7395], ["O", 0.391, 0.3679, 0.771], ["Ta", 0.6756, 0.0879, 0.9395], ["Ta", 0.4942, 0.3304, 0.6645], ["O", 0.349, 0.1618, 0.6382], ["O", 0.3696, 0.8778, 0.6832], ["O", 0.9892, 0.6324, 0.8356], ["O", 0.9714, 0.1628, 0.6832], ["Ta", 0.1688, 0.7804, 0.8421], ["Ta", 0.5043, 0.8579, 0.6605], ["O", 0.6033, 0.0713, 0.8403], ["O", 0.386, 0.81, 0.7474], ["Ta", 0.0581, 0.2653, 0.8283], ["O", 0.0123, 0.4791, 0.9632], ["O", 0.389, 0.7085, 0.6375], ["O", 0.9667, 0.9597, 0.9595], ["O", 0.2597, 0.3862, 0.9611], ["Ta", 0.8296, 0.8983, 0.9309], ["O", 0.4504, 0.2141, 0.7389], ["Ta", 0.0392, 0.902, 0.7218], ["O", 0.1271, 0.8883, 0.8672], ["Ta", 0.4137, 0.0355, 0.7449], ["O", 0.9527, 0.9857, 0.8989], ["O", 0.6832, 0.5004, 0.7422], ["O", 0.8422, 0.3096, 0.6809], ["Ta", 0.5127, 0.1417, 0.8203], ["O", 0.9351, 0.7292, 0.7376], ["Ta", 0.3082, 0.9945, 0.6646], ["O", 0.2423, 0.3864, 0.8165], ["Ta", 0.2502, 0.0867, 0.8584], ["O", 0.6969, 0.8674, 0.743], ["O", 0.6299, 0.3762, 0.9621], ["Ta", 0.875, 0.5278, 0.739], ["O", 0.4643, 0.1581, 0.6823], ["O", 0.3084, 0.6533, 0.9629], ["O", 0.2364, 0.5649, 0.914], ["O", 0.219, 0.9233, 0.7395], ["Ge", 0.3799, 0.5635, 0.9428], ["O", 0.8274, 0.8185, 0.7854], ["O", 0.1342, 0.1218, 0.838], ["O", 0.906, 0.5169, 0.7791], ["O", 0.406, 0.5443, 0.8634], ["Ta", 0.2172, 0.6778, 0.767], ["O", 0.9792, 0.5636, 0.9095], ["Ta", 0.8101, 0.3921, 0.8974], ["O", 0.5746, 0.0505, 0.726], ["O", 0.1973, 0.8677, 0.6361], ["O", 0.8177, 0.1993, 0.9634], ["O", 0.8554, 0.6363, 0.639], ["Ta", 0.8288, 0.4918, 0.6635], ["O", 0.7402, 0.7172, 0.9189], ["O", 0.4351, 0.2274, 0.8428], ["O", 0.5185, 0.7493, 0.6928], ["Ta", 0.852, 0.9944, 0.7722], ["O", 0.9143, 0.2975, 0.9048], ["O", 0.6799, 0.8606, 0.6405], ["O", 0.196, 0.7562, 0.7997], ["O", 0.6944, 0.9053, 0.9588], ["O", 0.1653, 0.9774, 0.6886], ["Ge", 0.7126, 0.6956, 0.8107], ["O", 0.7932, 0.3846, 0.8583], ["O", 0.9696, 0.9858, 0.6372], ["O", 0.6947, 0.4665, 0.9067], ["Ta", 0.8513, 0.9754, 0.6662], ["O", 0.6597, 0.3426, 0.6387], ["Ta", 0.6961, 0.9542, 0.8407], ["O", 0.7001, 0.0142, 0.6825], ["O", 0.6708, 0.2961, 0.8046], ["O", 0.5308, 0.5842, 0.965], ["O", 0.1488, 0.3538, 0.6373], ["O", 0.5452, 0.8426, 0.8654], ["Ta", 0.6578, 0.5348, 0.9408], ["O", 0.5096, 0.0103, 0.9599], ["O", 0.7386, 0.8064, 0.8393], ["O", 0.9278, 0.57, 0.697], ["Ta", 0.2833, 0.2545, 0.9309], ["O", 0.4365, 0.4334, 0.9228], ["O", 0.2802, 0.557, 0.7753], ["Ta", 0.7618, 0.166, 0.7133], ["O", 0.4926, 0.6996, 0.9184], ["O", 0.8696, 0.1037, 0.8529], ["Ge", 0.3752, 0.4859, 0.7932], ["O", 0.3135, 0.9776, 0.8319], ["O", 0.4746, 0.448, 0.6379], ["Ta", 0.8446, 0.4601, 0.8181], ["O", 0.9698, 0.3696, 0.8194], ["O", 0.7848, 0.3317, 0.7315], ["O", 0.5358, 0.6347, 0.7992], ["O", 0.85, 0.1514, 0.6334], ["O", 0.9799, 0.1371, 0.7958], ["O", 0.8173, 0.6451, 0.9628], ["Ta", 0.4929, 0.4079, 0.7356], ["O", 0.0088, 0.0115, 0.7466], ["O", 0.7637, 0.0233, 0.9113], ["O", 0.4977, 0.9979, 0.637]]}, "structure_after_r2scan": {"lattice_angstrom": [[9.567, 5.524, 0.0], [-9.567, 5.524, 0.0], [0.0, 0.0, 46.829]], "sites_fractional": [["Ga", 0.9966, 0.4951, 0.5982], ["Ga", 0.168, 0.8327, 0.5993], ["Ga", 0.9992, 0.9973, 0.5988], ["Ga", 0.1682, 0.3344, 0.599], ["Ga", 0.3381, 0.6674, 0.6004], ["Ga", 0.3329, 0.163, 0.5983], ["Ga", 0.4965, 0.4935, 0.5993], ["Ga", 0.6679, 0.8311, 0.6001], ["Ga", 0.4984, 0.9974, 0.5991], ["Ga", 0.6639, 0.3311, 0.5986], ["Ga", 0.8353, 0.6615, 0.6011], ["Ga", 0.8316, 0.1601, 0.5943], ["N", 0.1672, 0.6631, 0.587], ["N", 0.3339, 0.9978, 0.5846], ["N", 0.1659, 0.1656, 0.5862], ["N", 0.3335, 0.5004, 0.5857], ["N", 0.5036, 0.8332, 0.5855], ["N", 0.4981, 0.3292, 0.5844], ["N", 0.6673, 0.6631, 0.5876], ["N", 0.832, 0.9928, 0.5842], ["N", 0.6648, 0.1643, 0.5854], ["N", 0.832, 0.4967, 0.585], ["N", 0.9991, 0.8298, 0.5862], ["N", 0.9998, 0.3309, 0.5843], ["Ga", 0.1673, 0.6664, 0.5444], ["Ga", 0.3337, 0.9999, 0.5435], ["Ga", 0.1667, 0.1667, 0.544], ["Ga", 0.3335, 0.5005, 0.544], ["Ga", 0.5008, 0.8335, 0.544], ["Ga", 0.4997, 0.3328, 0.5434], ["Ga", 0.6671, 0.6663, 0.5447], ["Ga", 0.8329, 0.9978, 0.543], ["Ga", 0.6652, 0.1665, 0.5435], ["Ga", 0.8329, 0.4998, 0.5437], ["Ga", 0.9996, 0.8324, 0.5443], ["Ga", 0.0009, 0.334, 0.543], ["N", 0.0, 0.5, 0.53], ["N", 0.1667, 0.8333, 0.53], ["N", 0.0, 0.0, 0.53], ["N", 0.1667, 0.3333, 0.53], ["N", 0.3333, 0.6667, 0.53], ["N", 0.3333, 0.1667, 0.53], ["N", 0.5, 0.5, 0.53], ["N", 0.6667, 0.8333, 0.53], ["N", 0.5, 0.0, 0.53], ["N", 0.6667, 0.3333, 0.53], ["N", 0.8333, 0.6667, 0.53], ["N", 0.8333, 0.1667, 0.53], ["Ga", 0.0, 0.5, 0.4882], ["Ga", 0.1667, 0.8333, 0.4882], ["Ga", 0.0, 0.0, 0.4882], ["Ga", 0.1667, 0.3333, 0.4882], ["Ga", 0.3333, 0.6667, 0.4882], ["Ga", 0.3333, 0.1667, 0.4882], ["Ga", 0.5, 0.5, 0.4882], ["Ga", 0.6667, 0.8333, 0.4882], ["Ga", 0.5, 0.0, 0.4882], ["Ga", 0.6667, 0.3333, 0.4882], ["Ga", 0.8333, 0.6667, 0.4882], ["Ga", 0.8333, 0.1667, 0.4882], ["N", 0.1667, 0.6667, 0.4746], ["N", 0.3333, 1.0, 0.4746], ["N", 0.1667, 0.1667, 0.4746], ["N", 0.3333, 0.5, 0.4746], ["N", 0.5, 0.8333, 0.4746], ["N", 0.5, 0.3333, 0.4746], ["N", 0.6667, 0.6667, 0.4746], ["N", 0.8333, 1.0, 0.4746], ["N", 0.6667, 0.1667, 0.4746], ["N", 0.8333, 0.5, 0.4746], ["N", 0.0, 0.8333, 0.4746], ["N", 1.0, 0.3333, 0.4746], ["Ga", 0.1667, 0.6667, 0.4328], ["Ga", 0.3333, 1.0, 0.4328], ["Ga", 0.1667, 0.1667, 0.4328], ["Ga", 0.3333, 0.5, 0.4328], ["Ga", 0.5, 0.8333, 0.4328], ["Ga", 0.5, 0.3333, 0.4328], ["Ga", 0.6667, 0.6667, 0.4328], ["Ga", 0.8333, 1.0, 0.4328], ["Ga", 0.6667, 0.1667, 0.4328], ["Ga", 0.8333, 0.5, 0.4328], ["Ga", 0.0, 0.8333, 0.4328], ["Ga", 1.0, 0.3333, 0.4328], ["N", 0.0, 0.5, 0.4191], ["N", 0.1667, 0.8333, 0.4191], ["N", 0.0, 0.0, 0.4191], ["N", 0.1667, 0.3333, 0.4191], ["N", 0.3333, 0.6667, 0.4191], ["N", 0.3333, 0.1667, 0.4191], ["N", 0.5, 0.5, 0.4191], ["N", 0.6667, 0.8333, 0.4191], ["N", 0.5, 0.0, 0.4191], ["N", 0.6667, 0.3333, 0.4191], ["N", 0.8333, 0.6667, 0.4191], ["N", 0.8333, 0.1667, 0.4191], ["Ga", 0.0, 0.5, 0.3773], ["Ga", 0.1667, 0.8333, 0.3773], ["Ga", 0.0, 0.0, 0.3773], ["Ga", 0.1667, 0.3333, 0.3773], ["Ga", 0.3333, 0.6667, 0.3773], ["Ga", 0.3333, 0.1667, 0.3773], ["Ga", 0.5, 0.5, 0.3773], ["Ga", 0.6667, 0.8333, 0.3773], ["Ga", 0.5, 0.0, 0.3773], ["Ga", 0.6667, 0.3333, 0.3773], ["Ga", 0.8333, 0.6667, 0.3773], ["Ga", 0.8333, 0.1667, 0.3773], ["N", 0.1667, 0.6667, 0.3636], ["N", 0.3333, 1.0, 0.3636], ["N", 0.1667, 0.1667, 0.3636], ["N", 0.3333, 0.5, 0.3636], ["N", 0.5, 0.8333, 0.3636], ["N", 0.5, 0.3333, 0.3636], ["N", 0.6667, 0.6667, 0.3636], ["N", 0.8333, 1.0, 0.3636], ["N", 0.6667, 0.1667, 0.3636], ["N", 0.8333, 0.5, 0.3636], ["N", 0.0, 0.8333, 0.3636], ["N", 1.0, 0.3333, 0.3636], ["H", 0.3333, 1.0, 0.3419], ["H", 0.1667, 0.1667, 0.3419], ["H", 0.3333, 0.5, 0.3419], ["H", 0.5, 0.8333, 0.3419], ["H", 0.6667, 0.6667, 0.3419], ["H", 0.6667, 0.1667, 0.3419], ["H", 0.8333, 0.5, 0.3419], ["H", 0.0, 0.8333, 0.3419], ["H", 1.0, 0.3333, 0.3419], ["Ga", 0.0006, 0.4996, 0.0029], ["Ga", 0.1632, 0.8297, 0.9974], ["Ga", 0.9987, 0.0019, 0.9992], ["Ga", 0.1749, 0.3394, 0.9987], ["Ga", 0.3318, 0.6708, 0.0026], ["Ga", 0.3295, 0.1648, 0.9996], ["Ga", 0.5021, 0.5076, 0.0027], ["Ga", 0.6685, 0.8392, 0.9985], ["Ga", 0.5006, 0.0035, 0.9997], ["Ga", 0.6675, 0.3472, 0.9986], ["Ga", 0.8328, 0.6738, 0.9984], ["Ga", 0.8337, 0.1722, 0.0026], ["N", 0.1653, 0.6696, 0.0149], ["N", 0.3302, 0.9974, 0.0122], ["N", 0.1653, 0.1694, 0.0129], ["N", 0.3336, 0.5042, 0.015], ["N", 0.502, 0.8375, 0.0134], ["N", 0.4955, 0.3346, 0.0133], ["N", 0.6699, 0.6748, 0.0145], ["N", 0.8335, 0.0042, 0.0141], ["N", 0.6646, 0.1764, 0.0134], ["N", 0.8361, 0.5077, 0.0135], ["N", 0.0023, 0.8363, 0.0127], ["N", 0.0061, 0.3345, 0.0141], ["Ga", 0.1665, 0.668, 0.0559], ["Ga", 0.3323, 0.9988, 0.0546], ["Ga", 0.166, 0.1671, 0.0548], ["Ga", 0.3327, 0.4999, 0.056], ["Ga", 0.5014, 0.8343, 0.0552], ["Ga", 0.4993, 0.3329, 0.0552], ["Ga", 0.6681, 0.6688, 0.0555], ["Ga", 0.8334, 0.9997, 0.0553], ["Ga", 0.6657, 0.1683, 0.0551], ["Ga", 0.8331, 0.5014, 0.0552], ["Ga", 0.0005, 0.8334, 0.0545], ["Ga", 0.0018, 0.3333, 0.0557], ["N", 0.0, 0.5, 0.0691], ["N", 0.1667, 0.8333, 0.0691], ["N", 0.0, 0.0, 0.0691], ["N", 0.1667, 0.3333, 0.0691], ["N", 0.3333, 0.6667, 0.0691], ["N", 0.3333, 0.1667, 0.0691], ["N", 0.5, 0.5, 0.0691], ["N", 0.6667, 0.8333, 0.0691], ["N", 0.5, 0.0, 0.0691], ["N", 0.6667, 0.3333, 0.0691], ["N", 0.8333, 0.6667, 0.0691], ["N", 0.8333, 0.1667, 0.0691], ["Ga", 0.0, 0.5, 0.1109], ["Ga", 0.1667, 0.8333, 0.1109], ["Ga", 0.0, 0.0, 0.1109], ["Ga", 0.1667, 0.3333, 0.1109], ["Ga", 0.3333, 0.6667, 0.1109], ["Ga", 0.3333, 0.1667, 0.1109], ["Ga", 0.5, 0.5, 0.1109], ["Ga", 0.6667, 0.8333, 0.1109], ["Ga", 0.5, 0.0, 0.1109], ["Ga", 0.6667, 0.3333, 0.1109], ["Ga", 0.8333, 0.6667, 0.1109], ["Ga", 0.8333, 0.1667, 0.1109], ["N", 0.1667, 0.6667, 0.1246], ["N", 0.3333, 1.0, 0.1246], ["N", 0.1667, 0.1667, 0.1246], ["N", 0.3333, 0.5, 0.1246], ["N", 0.5, 0.8333, 0.1246], ["N", 0.5, 0.3333, 0.1246], ["N", 0.6667, 0.6667, 0.1246], ["N", 0.8333, 1.0, 0.1246], ["N", 0.6667, 0.1667, 0.1246], ["N", 0.8333, 0.5, 0.1246], ["N", 0.0, 0.8333, 0.1246], ["N", 1.0, 0.3333, 0.1246], ["Ga", 0.1667, 0.6667, 0.1664], ["Ga", 0.3333, 1.0, 0.1664], ["Ga", 0.1667, 0.1667, 0.1664], ["Ga", 0.3333, 0.5, 0.1664], ["Ga", 0.5, 0.8333, 0.1664], ["Ga", 0.5, 0.3333, 0.1664], ["Ga", 0.6667, 0.6667, 0.1664], ["Ga", 0.8333, 1.0, 0.1664], ["Ga", 0.6667, 0.1667, 0.1664], ["Ga", 0.8333, 0.5, 0.1664], ["Ga", 0.0, 0.8333, 0.1664], ["Ga", 1.0, 0.3333, 0.1664], ["N", 0.0, 0.5, 0.1801], ["N", 0.1667, 0.8333, 0.1801], ["N", 0.0, 0.0, 0.1801], ["N", 0.1667, 0.3333, 0.1801], ["N", 0.3333, 0.6667, 0.1801], ["N", 0.3333, 0.1667, 0.1801], ["N", 0.5, 0.5, 0.1801], ["N", 0.6667, 0.8333, 0.1801], ["N", 0.5, 0.0, 0.1801], ["N", 0.6667, 0.3333, 0.1801], ["N", 0.8333, 0.6667, 0.1801], ["N", 0.8333, 0.1667, 0.1801], ["Ga", 0.0, 0.5, 0.2218], ["Ga", 0.1667, 0.8333, 0.2218], ["Ga", 0.0, 0.0, 0.2218], ["Ga", 0.1667, 0.3333, 0.2218], ["Ga", 0.3333, 0.6667, 0.2218], ["Ga", 0.3333, 0.1667, 0.2218], ["Ga", 0.5, 0.5, 0.2218], ["Ga", 0.6667, 0.8333, 0.2218], ["Ga", 0.5, 0.0, 0.2218], ["Ga", 0.6667, 0.3333, 0.2218], ["Ga", 0.8333, 0.6667, 0.2218], ["Ga", 0.8333, 0.1667, 0.2218], ["N", 0.1667, 0.6667, 0.2355], ["N", 0.3333, 1.0, 0.2355], ["N", 0.1667, 0.1667, 0.2355], ["N", 0.3333, 0.5, 0.2355], ["N", 0.5, 0.8333, 0.2355], ["N", 0.5, 0.3333, 0.2355], ["N", 0.6667, 0.6667, 0.2355], ["N", 0.8333, 1.0, 0.2355], ["N", 0.6667, 0.1667, 0.2355], ["N", 0.8333, 0.5, 0.2355], ["N", 0.0, 0.8333, 0.2355], ["N", 1.0, 0.3333, 0.2355], ["H", 0.3333, 1.0, 0.2573], ["H", 0.1667, 0.1667, 0.2573], ["H", 0.3333, 0.5, 0.2573], ["H", 0.5, 0.8333, 0.2573], ["H", 0.6667, 0.6667, 0.2573], ["H", 0.6667, 0.1667, 0.2573], ["H", 0.8333, 0.5, 0.2573], ["H", 0.0, 0.8333, 0.2573], ["H", 1.0, 0.3333, 0.2573], ["O", 0.0576, 0.2849, 0.8622], ["O", 0.1313, 0.2416, 0.9128], ["Ta", 0.9681, 0.2927, 0.655], ["Ta", 0.3788, 0.6393, 0.882], ["Ta", 0.5146, 0.7184, 0.7336], ["O", 0.6522, 0.2004, 0.9151], ["O", 0.298, 0.1388, 0.9609], ["O", 0.6502, 0.4502, 0.6837], ["O", 0.3895, 0.3446, 0.6951], ["O", 0.8491, 0.0915, 0.7423], ["O", 0.1415, 0.7749, 0.9586], ["O", 0.5332, 0.5601, 0.7326], ["O", 0.7178, 0.5208, 0.8176], ["O", 0.2842, 0.1198, 0.8955], ["O", 0.4511, 0.0387, 0.7769], ["Ta", 0.9578, 0.1502, 0.8931], ["O", 0.9566, 0.4512, 0.6376], ["O", 0.7077, 0.9397, 0.8008], ["Ta", 0.112, 0.6152, 0.9386], ["O", 0.2575, 0.7013, 0.8612], ["O", 0.8938, 0.8752, 0.6941], ["O", 0.0853, 0.574, 0.7405], ["O", 0.3816, 0.3531, 0.765], ["Ta", 0.6809, 0.0801, 0.9393], ["Ta", 0.483, 0.324, 0.6622], ["O", 0.3407, 0.153, 0.6378], ["O", 0.3815, 0.8841, 0.6868], ["O", 0.9865, 0.6094, 0.8342], ["O", 0.9523, 0.1586, 0.6852], ["Ta", 0.1642, 0.7601, 0.8384], ["Ta", 0.5038, 0.8445, 0.6631], ["O", 0.5584, 0.9989, 0.8357], ["O", 0.4166, 0.8263, 0.742], ["Ta", 0.0666, 0.2669, 0.8231], ["O", 0.0127, 0.4778, 0.9641], ["O", 0.386, 0.701, 0.6387], ["O", 0.9816, 0.9866, 0.9605], ["O", 0.2417, 0.3669, 0.9595], ["Ta", 0.8331, 0.8784, 0.9344], ["O", 0.3857, 0.1643, 0.7348], ["Ta", 0.032, 0.8761, 0.7218], ["O", 0.1237, 0.8712, 0.8635], ["Ta", 0.4171, 0.0174, 0.7384], ["O", 0.9618, 0.9799, 0.9033], ["O", 0.6702, 0.4135, 0.7395], ["O", 0.8228, 0.298, 0.679], ["Ta", 0.4989, 0.1027, 0.8168], ["O", 0.9207, 0.703, 0.7373], ["Ta", 0.3148, 0.9888, 0.6645], ["O", 0.2349, 0.4075, 0.8069], ["Ta", 0.2501, 0.0695, 0.8563], ["O", 0.6877, 0.8394, 0.7455], ["O", 0.6681, 0.4221, 0.9628], ["Ta", 0.8733, 0.5039, 0.7397], ["O", 0.4666, 0.1568, 0.681], ["O", 0.3041, 0.6502, 0.9633], ["O", 0.2263, 0.5723, 0.9135], ["O", 0.21, 0.8633, 0.7427], ["Ge", 0.356, 0.5413, 0.9458], ["O", 0.8317, 0.7916, 0.7869], ["O", 0.1548, 0.1415, 0.8388], ["O", 0.888, 0.5035, 0.7794], ["O", 0.3709, 0.5096, 0.86], ["Ta", 0.231, 0.7072, 0.7599], ["O", 0.9649, 0.5507, 0.9114], ["Ta", 0.8035, 0.3765, 0.8981], ["O", 0.6025, 0.0938, 0.725], ["O", 0.1938, 0.8587, 0.6374], ["O", 0.8185, 0.1907, 0.9639], ["O", 0.8481, 0.6322, 0.6397], ["Ta", 0.8158, 0.483, 0.6638], ["O", 0.7332, 0.7093, 0.9133], ["O", 0.4435, 0.192, 0.8442], ["O", 0.4982, 0.7244, 0.6942], ["Ta", 0.8476, 0.9658, 0.7736], ["O", 0.9041, 0.2753, 0.9077], ["O", 0.6788, 0.8506, 0.641], ["O", 0.2066, 0.7185, 0.798], ["O", 0.6914, 0.8874, 0.9596], ["O", 0.179, 0.9615, 0.6925], ["Ge", 0.7042, 0.6649, 0.8097], ["O", 0.7957, 0.3673, 0.8589], ["O", 0.9739, 0.9888, 0.638], ["O", 0.6932, 0.4574, 0.9053], ["Ta", 0.8489, 0.9673, 0.6663], ["O", 0.6516, 0.3374, 0.6379], ["Ta", 0.6775, 0.9114, 0.8424], ["O", 0.6927, 0.9909, 0.6836], ["O", 0.6682, 0.2585, 0.8066], ["O", 0.5115, 0.5635, 0.9648], ["O", 0.139, 0.3444, 0.6378], ["O", 0.542, 0.8112, 0.8714], ["Ta", 0.6434, 0.5383, 0.936], ["O", 0.5171, 0.0029, 0.9605], ["O", 0.7152, 0.7623, 0.8397], ["O", 0.9196, 0.5566, 0.6965], ["Ta", 0.2796, 0.2224, 0.9283], ["O", 0.4468, 0.3807, 0.9243], ["O", 0.3397, 0.5954, 0.7605], ["Ta", 0.7877, 0.159, 0.713], ["O", 0.4676, 0.618, 0.9164], ["O", 0.8382, 0.055, 0.8572], ["Ge", 0.3744, 0.4849, 0.7838], ["O", 0.2885, 0.9587, 0.8241], ["O", 0.4657, 0.4457, 0.6367], ["Ta", 0.8341, 0.4334, 0.8183], ["O", 0.9546, 0.3459, 0.8146], ["O", 0.8621, 0.3297, 0.7323], ["O", 0.5364, 0.6157, 0.7954], ["O", 0.8436, 0.1433, 0.6339], ["O", 0.9799, 0.1134, 0.7966], ["O", 0.8051, 0.6989, 0.9601], ["Ta", 0.4858, 0.3697, 0.7305], ["O", 0.0156, 0.9837, 0.7485], ["O", 0.766, 0.0045, 0.9138], ["O", 0.4895, 0.9854, 0.6388]]}, "definitions": "The barrier for holes is the channel's valence edge less the insulator's, and that for electrons is the insulator's conduction edge less the channel's. By our own rule, the glass's valence edge passes over one filled level for every 20 anions, which in oxides usually puts it 0.2 to 0.7 eV under the highest, and with nitrogen can put it further. Its conduction edge passes over up to as many empty levels that are spread over fewer than ten atoms.", "run_times": ["r²SCAN and HSE06 on the channel's crystal (4 atoms): 11 s on 16 vCPUs (Intel Xeon).", "melt, quench and vibrations of the glass with PET-MAD, 6 runs (100 atoms): 2,168 to 2,248 s each on 4 vCPUs (AMD EPYC).", "r²SCAN relaxation of the glass in the DFT code, 6 runs (100 atoms): 132 to 803 s each on 16 vCPUs (AMD EPYC, Intel Xeon).", "levels of the glass in the DFT code, once with HSE06 and twice with dielectric-dependent PBE0, 6 runs (100 atoms): 270 to 568 s each on 16 vCPUs (AMD EPYC, Intel Xeon).", "melt and quench of the insulator on the channel with PET-MAD, 10 runs (284 atoms): 1,130 to 1,879 s each on 16 vCPUs (AMD EPYC).", "r²SCAN relaxation of the stack in the DFT code, 10 runs (374 atoms): 393 to 1,088 s each on 16 vCPUs (AMD EPYC, Intel Xeon)."]}